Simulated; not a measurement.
{"formula": "Cs3Co2Cl8", "space_group": "R-3m", "property": "orbital make-up of the electronic states", "method": {"name": "r²SCAN+U+rVV10 (U = 2.3 eV on Co), with Löwdin's projections of the states", "program": "our DFT code", "known_error": "In our tests on eleven compounds of Cr to Ni, VASP's U, which acts on other orbitals than our DFT code's, gave the d states 1 to 9 points more of the valence edge, in one made the lowest empty state another band's, and moved the d states' centre up by up to 0.4 eV and the anion's p down by up to 0.6 in the five where those were compared, while another choice of orbitals often changes a share by 10 to 60% of itself."}, "notes": ["Our DFT code projects the states on free atoms' orbitals, made orthogonal by Löwdin's method, and our own script averages over energy, so counts and shares are approximate.", "A shell's centre is the mean energy of the middle 80% of its filled states, over all its element's atoms, and its marks are the means around their 10% and 90% points. Its count includes its share of the bonds, so a formally empty shell has one too.", "Energies are from the Fermi level, and states are counted down to −12 eV, or −17 for Cs 5p and Cl 3p. A shell may have gaps between its marks, so its centre is a mean and needn't be a level. Weight in a distant band can pull a mark far out, and the centre too.", "The U lowers the filled states of the shell that it acts on and raises the empty ones, so these figures depend on its size.", "Densities of states are of both spins, and are converged to about 5%, except beside narrow peaks and in dips. Those at the Fermi level are averaged over about 0.1 eV, so beside a steep edge they take in its tail.", "The empty d shell of Cs isn't projected on, though those of Ca, Sr and Ba are. So the other atoms' figures take in part of that weight, and can read up to about a fifth higher than they would beside one of those three.", "The rest of the states lies in shells that aren't named, such as most elements' outer s, or in no orbital, as between the atoms. Most metals' empty p shells aren't projected on, so their neighbours' counts and shares take in part of that weight.", "These states are calculated without spin–orbit coupling, which would split Cs 5p.", "The remaining notes are on the crystal's structure and ground state.", "r²SCAN+U+rVV10 can choose the wrong magnetic order, or give one to a crystal that really has none."], "caution": "The crystal's structure or ground state is in some doubt; see the notes after the results.", "structure": {"cell": {"a": 7.139, "c": 27.838}, "sites": [["Cs", "3a", 0, 0, 0], ["Cs", "6c", 0, 0, 0.2079], ["Co", "6c", 0, 0, 0.4093], ["Cl", "6c", 0, 0, 0.3297], ["Cl", "18h", 0.1681, 0.8319, 0.5626]], "relaxed_in": "r²SCAN+U+rVV10 (U = 2.3 eV on Co)", "starting_structure": "a calculated one from the Alexandria database"}, "values": {"filled_shells": {"Cs 5p": {"electrons_per_atom": 6.0, "centre_eV": -6.51, "lower_mark_eV": -6.7, "upper_mark_eV": -6.1}, "Co 3d": {"electrons_per_atom": 7.1, "centre_eV": -3.76, "lower_mark_eV": -5.4, "upper_mark_eV": -0.7}, "Cl 3p": {"electrons_per_atom": 5.6, "centre_eV": -1.84, "lower_mark_eV": -3.6, "upper_mark_eV": -0.8}}, "states_at_the_fermi_level_per_eV_per_atom": 0.64, "mean_states_per_eV_per_atom_in_ranges_from_the_fermi_level": {"−1.5 to 0 eV": 1.17, "−0.3 to 0 eV": 0.25, "0 to 0.3 eV": 0.26, "0 to 1.5 eV": 0.052}, "shares_at_the_fermi_level_percent": {"Co 3d": 59, "Cl 3p": 39, "the rest": 1}, "states_at_the_fermi_level_per_eV_per_atom_of_its_element": {"Co 3d": 2.46, "Cl 3p": 0.41}}, "ground_state": {"method": "r²SCAN+U+rVV10", "program": "our DFT code", "energy_above_hull_meV_per_atom": 46, "magnetic_order": "antiferromagnetic", "kind_of_order_is_decided_in_this_method": false}, "notes_on_the_results": {"notes": ["Within 1.5 eV of the Fermi level the density of states, per eV and atom and averaged over about 0.1 eV, is highest (2.46) at −1.20 eV. It stays above half of that from −1.48 to −0.78 eV. Within 1.5 eV of the Fermi level it is lowest (0.000) at +1.35 eV.", "The remaining notes are on the crystal's structure and ground state.", "The magnetic order is undecided, since the lowest states are too close to rank with confidence.", "In its magnetic order, a distortion strains the crystal by up to 0.6% and shifts atoms by up to 0.02 Å, which is averaged out in the structure that is given.", "The electrons with a U may settle in several states, and this is the lowest that a search found in this cell.", "The crystal comes out as a metal with its U, which suits insulators: a U favours moments, and an order of charges or orbitals that would open a gap can be missed."]}, "run_times": {"this_property": ["Our DFT code, r²SCAN+U+rVV10 single point with density of states (26 atoms, 60 k-points, 420-point k-mesh for the density of states, spin-polarised): 3.2 min on 16 vCPUs (AMD EPYC)."]}}